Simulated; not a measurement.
{"material": "amorphous SiO₂/largely crystalline HfO₂ with an oxide layer of 75% La and 25% Hg", "family": "dipole layers between amorphous silica and largely crystalline hafnia", "design": {"dopant": "La", "codopant": "Hg", "share": 25}, "added_cations_1e14_per_cm2": {"Hg": 1.81, "La": 5.44}, "method": "Learned potentials made this structure. NEP89 quenched the two films, and PET-MAD relaxed them, and then, with every mass set to 25 u, melted the middle of the stack at 5000 K, held it at 3200 K for 4.5 ps, cooled it to 1400 K in 9 ps and then to 100 K, and relaxed it. r²SCAN at 500 eV (PAW, Γ point, dipole correction) then relaxed it for up to 12 steps, towards 0.12 eV/Å. Atoms tagged 0 stayed where the potentials put them, and those tagged 2 moved as one body. The undoped stacks' and crystalline oxides' values were calculated beforehand in the DFT code, with the same PAW files. A threshold shift is the vacuum step of a blank, which is the same stack with a layer of HfO₂, less this stack's.", "check_against_measurements": "This method missed its check: for six elements, differences between mean shifts were 0.32 V off, where 0.25 was allowed and predicting no change gives 0.44. That supports a large change's direction, and not its size. The other quantities are unchecked. No measured shift was compared for Hg.", "limits": "There is no silicon channel, gate metal or fixed charge, and the layer was put at the interface by hand. The potentials have no explicit long-range electrostatics. PET-MAD's energies favour large dipoles more than r²SCAN's do, so it probably exaggerates differences between layers. The slab's free faces can set its gap. The melt's height is fixed by an assumed volume for each oxide, which the added thickness mostly repeats.", "note": "This is one small glass. Its step scatters from glass to glass by 0.6 to 1.2 V, depending on the layer, so only the mean of many is a prediction. A state's shares are as the DFT code divides it among the atoms, and another division would give other shares.", "zero_of_the_shifts": "The blank only adds HfO₂ to HfO₂, which should shift nothing, yet its vacuum step lies 0.26 ± 0.05 V from that of the stack with no layer, for an unknown cause. So the zero of these shifts is unsure by about that much, and those from the blank were mostly more negative than the measured ones.", "threshold_shift_of_all_cells_V": {"mean": -0.756, "standard_error": 0.068, "cells": 102, "mean_from_the_stack_with_no_layer": -0.483}, "r2SCAN": {"vacuum_step_hafnia_less_silica_eV": -0.111, "slab_gap_eV": 2.564, "highest_filled_state_shares": {"O": 0.95, "Si": 0.0, "Hf": 0.04, "Hg": 0.0, "La": 0.0}, "lowest_empty_state_shares": {"O": 0.51, "Si": 0.05, "Hf": 0.02, "Hg": 0.41, "La": 0.02}, "threshold_shift_V": -1.414, "largest_force_left_eV_per_angstrom": 0.638, "dopants": {"Hg": {"effective_coordination_number": 2.91, "oxygen_bond_angstrom": 2.16, "share_of_its_oxygens_on_Si": 0.71, "share_of_its_oxygens_on_Hf": 0.43}, "La": {"effective_coordination_number": 5.07, "oxygen_bond_angstrom": 2.41, "share_of_its_oxygens_on_Si": 0.23, "share_of_its_oxygens_on_Hf": 0.77}}, "Si_O_Si_bridges": 44, "oxygens_on_one_Si": 8, "O_O_bonds": 0}, "structure_from_the_learned_potentials": {"cell_angstrom": [10.5, 10.5, 29.0], "elements": "O Si Si O O O Si O O O O Si O Si Si O Si Si O O O Si Si O O O O O O O O O Si O O O Si Si O O O Si O O O O Si O Si O Si O O O O Si O O Si Si O O Si Si O O Si O Si O O O Hf O O Hf O O Hf O O O Hf Hf Hf O O Hf O O Hf O O Hf O O O Hf O O O O O O Hf Hf O O O O O O O O O O O Hf Hf O O O O O O Hf Hf O O Hf O O Hf Hf Hf O O O O Hf O Hf Hf Hf O O Hg O O La La La La O Hg O O O La O O O La", "tags": "1101111001111010111110111011011110010100000000110000011001111100100100001221221122211221221112221111111221112112122212211121221222112222211112211111111111111111111", "positions_angstrom": [[0.359, 2.595, 12.137], [1.684, 7.951, 9.236], [0.545, 3.571, 8.705], [5.39, 1.472, 14.674], [0.083, 4.669, 9.819], [6.942, 3.033, 12.694], [4.314, 2.6, 11.11], [4.433, 6.752, 5.118], [5.133, 9.379, 5.614], [8.38, 9.545, 10.532], [4.864, 5.522, 9.339], [10.046, 6.092, 10.35], [9.302, 10.269, 13.011], [8.955, 9.348, 6.754], [5.285, 10.386, 11.788], [5.259, 4.156, 5.174], [8.232, 9.449, 12.166], [8.472, 6.328, 12.861], [1.669, 8.67, 12.856], [4.896, 2.121, 9.65], [7.133, 5.584, 12.271], [8.358, 6.497, 8.008], [2.443, 9.446, 11.718], [4.936, 4.022, 11.615], [2.748, 2.82, 11.384], [4.256, 7.725, 7.555], [8.682, 6.462, 9.574], [0.401, 7.439, 10.063], [6.817, 6.023, 7.932], [4.866, 1.41, 12.08], [9.756, 5.942, 11.934], [8.804, 5.9, 14.382], [5.854, 0.855, 9.184], [9.848, 2.943, 7.73], [9.446, 10.3, 7.968], [4.032, 9.486, 12.306], [4.066, 5.213, 5.552], [0.871, 1.655, 10.881], [5.896, 3.523, 7.584], [5.955, 1.586, 5.659], [10.474, 4.151, 5.441], [6.244, 3.152, 6.038], [1.408, 8.662, 7.791], [2.59, 8.597, 5.551], [10.284, 9.016, 5.829], [8.441, 7.936, 7.328], [6.546, 4.24, 11.606], [7.814, 2.366, 14.9], [6.064, 0.06, 6.272], [7.864, 3.404, 5.852], [1.165, 8.214, 6.258], [2.559, 4.74, 5.104], [1.379, 4.453, 7.607], [7.466, 1.118, 9.226], [9.965, 1.006, 10.301], [1.242, 4.994, 6.056], [0.971, 6.608, 6.087], [2.496, 6.564, 9.095], [6.338, 2.743, 14.281], [8.843, 0.23, 9.464], [5.515, 10.158, 10.226], [6.94, 4.165, 10.005], [9.262, 3.897, 6.516], [3.867, 6.323, 8.345], [1.314, 2.387, 9.464], [5.434, 0.229, 7.772], [4.122, 8.143, 5.957], [8.145, 7.907, 12.688], [6.134, 4.733, 8.645], [9.126, 5.378, 7.158], [7.634, 10.082, 6.115], [3.843, 5.244, 7.151], [1.64, 2.992, 16.877], [5.546, 7.719, 22.079], [5.545, 10.442, 21.886], [8.755, 1.885, 16.712], [9.046, 7.718, 22.078], [7.298, 5.232, 23.84], [4.022, 5.195, 15.942], [6.091, 3.828, 19.625], [9.048, 10.442, 21.886], [0.295, 2.792, 23.89], [9.046, 3.939, 23.467], [3.936, 1.114, 16.043], [4.543, 2.925, 18.71], [3.795, 5.233, 23.841], [9.044, 2.468, 22.078], [2.21, 0.831, 19.558], [3.795, 8.041, 23.893], [7.296, 2.791, 23.896], [8.193, 3.294, 19.492], [0.358, 0.925, 20.301], [8.966, 6.904, 17.619], [9.047, 9.188, 23.469], [0.297, 8.041, 23.892], [0.297, 10.483, 23.843], [5.724, 4.07, 14.943], [1.274, 4.744, 19.794], [9.637, 0.277, 15.836], [7.818, 3.647, 17.56], [7.425, 6.323, 20.157], [7.451, 1.438, 20.215], [3.179, 9.646, 19.254], [0.295, 5.233, 23.841], [2.047, 3.938, 23.467], [8.996, 9.052, 16.775], [4.928, 5.146, 17.789], [5.325, 6.536, 15.219], [7.296, 10.481, 23.843], [7.913, 0.076, 17.731], [2.796, 6.726, 16.313], [9.048, 5.192, 21.883], [3.807, 9.698, 15.763], [2.047, 10.441, 21.886], [5.547, 5.193, 21.884], [5.547, 2.468, 22.08], [7.815, 8.988, 19.93], [5.547, 3.939, 23.468], [7.296, 6.604, 22.367], [2.184, 4.456, 15.099], [3.73, 3.207, 16.768], [3.58, 6.143, 20.176], [2.047, 2.467, 22.078], [7.394, 8.29, 15.867], [3.796, 2.792, 23.893], [3.796, 1.352, 22.369], [9.042, 0.149, 19.641], [7.297, 8.04, 23.894], [2.045, 5.192, 21.884], [2.046, 9.188, 23.468], [0.166, 8.336, 15.786], [1.317, 4.992, 17.778], [0.295, 6.603, 22.366], [5.547, 9.189, 23.469], [0.295, 1.353, 22.368], [2.046, 7.719, 22.076], [3.796, 10.482, 23.844], [9.395, 1.917, 18.595], [5.22, 7.709, 18.72], [9.068, 7.418, 19.55], [10.031, 4.032, 19.84], [7.295, 1.353, 22.369], [3.796, 6.604, 22.366], [5.502, 5.905, 19.628], [6.639, 9.935, 12.585], [1.778, 0.439, 11.536], [2.359, 3.452, 13.309], [10.04, 9.097, 18.662], [2.22, 1.687, 15.114], [0.906, 10.128, 14.483], [5.682, 9.955, 19.401], [7.289, 5.758, 16.239], [0.515, 6.116, 15.792], [2.429, 3.124, 19.118], [9.244, 2.181, 13.313], [2.081, 1.108, 17.572], [5.111, 1.27, 17.777], [2.537, 8.918, 10.192], [2.823, 7.637, 18.451], [0.405, 6.65, 20.146], [10.311, 3.055, 16.153], [4.019, 1.509, 20.21], [5.502, 8.684, 14.684]]}, "structure_after_r2SCAN": {"cell_angstrom": [10.5, 10.5, 29.0], "elements": "O Si Si O O O Si O O O O Si O Si Si O Si Si O O O Si Si O O O O O O O O O Si O O O Si Si O O O Si O O O O Si O Si O Si O O O O Si O O Si Si O O Si Si O O Si O Si O O O Hf O O Hf O O Hf O O O Hf Hf Hf O O Hf O O Hf O O Hf O O O Hf O O O O O O Hf Hf O O O O O O O O O O O Hf Hf O O O O O O Hf Hf O O Hf O O Hf Hf Hf O O O O Hf O Hf Hf Hf O O Hg O O La La La La O Hg O O O La O O O La", "tags": "1101111001111010111110111011011110010100000000110000011001111100100100001221221122211221221112221111111221112112122212211121221222112222211112211111111111111111111", "positions_angstrom": [[0.417, 2.401, 12.235], [1.708, 7.943, 9.223], [0.545, 3.571, 8.705], [5.541, 1.578, 14.681], [0.094, 4.658, 9.828], [6.905, 2.944, 12.511], [4.292, 2.642, 11.077], [4.433, 6.752, 5.118], [5.133, 9.379, 5.614], [8.306, 9.609, 10.46], [4.871, 5.537, 9.336], [10.07, 6.103, 10.315], [9.212, 10.444, 12.872], [8.955, 9.348, 6.754], [5.233, 10.426, 11.794], [5.259, 4.156, 5.174], [8.166, 9.541, 12.101], [8.546, 6.435, 12.791], [1.631, 8.673, 12.928], [4.872, 2.139, 9.625], [7.287, 5.51, 12.262], [8.358, 6.497, 8.008], [2.441, 9.387, 11.748], [4.952, 4.073, 11.51], [2.724, 2.863, 11.345], [4.256, 7.725, 7.555], [8.688, 6.449, 9.57], [0.391, 7.46, 9.999], [6.817, 6.023, 7.932], [4.786, 1.444, 12.069], [9.856, 6.001, 11.906], [9.044, 6.236, 14.297], [5.834, 0.876, 9.181], [9.848, 2.943, 7.73], [9.446, 10.3, 7.968], [3.997, 9.516, 12.362], [4.066, 5.213, 5.552], [0.884, 1.642, 10.853], [5.896, 3.523, 7.584], [5.955, 1.586, 5.659], [10.474, 4.151, 5.441], [6.244, 3.152, 6.038], [1.408, 8.662, 7.791], [2.59, 8.597, 5.551], [10.284, 9.016, 5.829], [8.441, 7.936, 7.328], [6.568, 4.253, 11.546], [7.74, 3.056, 14.836], [6.064, 0.06, 6.272], [7.864, 3.404, 5.852], [1.165, 8.214, 6.258], [2.559, 4.74, 5.104], [1.379, 4.453, 7.607], [7.441, 1.176, 9.181], [9.953, 1.06, 10.252], [1.242, 4.994, 6.056], [0.971, 6.608, 6.087], [2.472, 6.532, 9.058], [6.256, 2.918, 14.126], [8.817, 0.286, 9.432], [5.474, 10.194, 10.232], [6.984, 4.174, 9.957], [9.262, 3.897, 6.516], [3.867, 6.323, 8.345], [1.325, 2.381, 9.439], [5.434, 0.229, 7.772], [4.122, 8.143, 5.957], [8.152, 7.965, 12.484], [6.134, 4.733, 8.645], [9.126, 5.378, 7.158], [7.634, 10.082, 6.115], [3.843, 5.244, 7.151], [1.782, 3.898, 16.794], [5.661, 8.517, 21.811], [5.659, 11.24, 21.618], [8.887, 2.555, 16.522], [9.16, 8.517, 21.81], [7.412, 6.031, 23.573], [4.351, 5.604, 15.546], [6.228, 4.584, 19.36], [9.163, 11.24, 21.618], [0.41, 3.59, 23.623], [9.16, 4.738, 23.2], [3.968, 1.592, 16.023], [4.657, 3.643, 18.486], [3.909, 6.031, 23.573], [9.158, 3.266, 21.81], [2.328, 1.362, 19.393], [3.909, 8.839, 23.625], [7.41, 3.589, 23.628], [8.368, 4.064, 19.304], [0.471, 1.709, 20.061], [9.095, 7.752, 17.508], [9.162, 9.987, 23.201], [0.411, 8.839, 23.624], [0.411, 11.282, 23.575], [5.303, 4.193, 14.305], [1.466, 5.702, 19.462], [9.71, 0.959, 15.521], [7.94, 4.3, 17.365], [7.521, 7.102, 19.905], [7.567, 2.218, 19.974], [3.287, 10.197, 19.125], [0.409, 6.032, 23.573], [2.161, 4.737, 23.199], [9.165, 9.733, 16.565], [5.006, 5.754, 17.486], [5.88, 6.737, 14.953], [7.41, 11.28, 23.575], [8.099, 0.784, 17.493], [3.347, 7.407, 15.481], [9.162, 5.991, 21.615], [3.988, 10.154, 16.205], [2.161, 11.24, 21.618], [5.661, 5.991, 21.617], [5.661, 3.266, 21.812], [7.903, 9.783, 19.739], [5.661, 4.738, 23.2], [7.41, 7.402, 22.099], [2.316, 4.971, 14.88], [3.85, 3.754, 16.514], [3.687, 6.967, 19.829], [2.161, 3.265, 21.81], [7.604, 8.91, 15.635], [3.91, 3.59, 23.626], [3.91, 2.151, 22.101], [9.168, 0.917, 19.419], [7.411, 8.839, 23.627], [2.159, 5.991, 21.616], [2.161, 9.987, 23.2], [0.38, 9.046, 15.564], [1.598, 5.979, 17.383], [0.409, 7.401, 22.098], [5.661, 9.987, 23.201], [0.409, 2.151, 22.1], [2.16, 8.517, 21.808], [3.91, 11.281, 23.576], [9.523, 2.681, 18.401], [5.474, 8.345, 18.274], [9.184, 8.238, 19.403], [10.212, 4.932, 19.412], [7.409, 2.151, 22.101], [3.91, 7.402, 22.099], [5.606, 6.616, 19.342], [6.576, 9.968, 12.586], [1.763, 0.365, 11.46], [2.416, 3.763, 13.204], [10.181, 9.886, 18.483], [2.448, 1.932, 14.783], [0.871, 10.827, 14.116], [5.815, 10.668, 19.16], [7.73, 6.396, 16.241], [1.081, 7.064, 14.839], [2.58, 4.078, 18.84], [9.127, 2.529, 13.22], [2.254, 1.9, 17.444], [5.291, 1.982, 17.635], [2.602, 8.801, 10.25], [3.166, 8.377, 17.807], [0.515, 7.496, 19.946], [10.518, 3.603, 15.996], [4.056, 2.245, 19.955], [5.476, 8.996, 14.9]]}, "run_times": ["melt and quench of 2 cells with the learned potential PET-MAD, 64 runs (163 atoms): 2,840 to 6,545 s each on 4 vCPUs (AMD EPYC, Intel Xeon).", "r²SCAN relaxation, 112 runs (163 atoms): 130 to 1,193 s each on 16 vCPUs (AMD EPYC, Intel Xeon).", "HSE06 single point, 4 runs (163 atoms): 837 to 1,008 s each on 16 vCPUs (Intel Xeon)."]}